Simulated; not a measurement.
{"formula": "LiMnO4", "space_group": "Cmcm", "property": "lattice thermal conductivity", "of": {"temperature_K": 600}, "method": {"name": "the phonons' Boltzmann equation with three-phonon, four-phonon and isotope scattering, and wave-like tunnelling between branches, on forces from r²SCAN", "program": "The DFT code, phono3py 4.13 and FourPhonon 1.3, with our own scripts for the force constants", "known_error": "In our tests near 300 K, some in PBEsol, crystals that were too anharmonic for this method or had imaginary modes came out at 0.3 to 4 times the measured value."}, "notes": ["An element's sites are numbered in the order in which the structure lists them.", "Wavevectors q are in the reciprocal axes of the conventional cell.", "The remaining notes are on the crystal's structure and ground state.", "The gap in r²SCAN is typically 20 to 30% too narrow, by our tests."], "caution": "Some of these results are doubtful; see the notes after them.", "structure": {"cell": {"a": 5.464, "b": 8.282, "c": 6.301}, "sites": [["Li", "4a", 0, 0, 0], ["Mn", "4c", 0, 0.3581, 0.25], ["O", "8f", 0, 0.2484, 0.0447], ["O", "8g", 0.2409, 0.4702, 0.25]], "relaxed_in": "r²SCAN", "starting_structure": "a measured one from the Crystallography Open Database"}, "values": {"conductivity_W_per_m_K": null}, "ground_state": {"method": "r²SCAN", "program": "dft", "energy_above_hull_meV_per_atom": 146, "magnetic_order": "none"}, "notes_on_the_results": {"notes": ["The conductivity isn't settled, since at 600 K the calculated widths of its phonons are on average 19.6% of their frequencies, counting none as over 100%, and we trust this perturbation theory only up to 8%. Without four-phonon scattering, whose calculated rates are unsure once they are so high, the mean width would be 8.3%. The fitted force constants give no imaginary phonon.", "The solution itself came to 1.03 W/(m K), as a mean over directions. That and the figures below may be far off, and count as no values. In our tests, crystals that were too anharmonic mostly came out at 0.4 to 0.9 times their measured conductivities, but CuI at 4 times. The force constants were fitted to the forces in 118 randomly displaced supercells, with Born charges found by perturbation theory with r²SCAN.", "By direction, the solution came to 1.33 W/(m K) along a, 0.96 along b and 0.81 along c.", "The heat capacity is 3.11 MJ/(m³ K). In displacements as large as classical thermal motion's, the cubic forces are 19% of the harmonic ones. The strongest bonds set that figure, which says little of a loosely held atom. Over all the modes, most of which carry little heat, the phonons' widths are on average 19.6% of their frequencies, and would be 8.3% without four-phonon scattering. Four-phonon collisions make 32% of the scattering of those that carry the heat.", "Half of the heat is carried by phonons below 66 cm⁻¹, and nine tenths below 146, in a spectrum that reaches 1041 and whose widest gap runs from 442 to 913. Half is carried by free paths of over 2.8 nm, in modes that hold 1.4% of the heat capacity. Half is carried by phonons that are faster than 2.4 km/s, and half by those that live longer than 1.1 ps. These medians follow whichever modes still carry the heat, so more scattering can raise them.", "By frequency, in steps of 50 cm⁻¹ from zero, the shares of the heat are 34, 43, 14, 3, 0, 1, 1 and 1%, with 4% above 400. By branch, counted from the lowest at each wavevector, the first 6 carry 22, 22, 29, 6, 5 and 3%, and the other 30 together 12%.", "These are the 8 modes with the largest shares of the heat on this mesh of 630 wavevectors, each with its number of equivalent wavevectors, its frequency, speed and lifetime, and their joint share: branch 3 at q = (1/9, 0, 0), ×2, 39 cm⁻¹, 5.5 km/s, 5.0 ps, 3.7%; branch 3 at q = (1/9, 1/5, 0), ×4, 50 cm⁻¹, 4.7 km/s, 2.6 ps, 2.8%; branch 3 at q = (0, 0, 1/7), ×2, 28 cm⁻¹, 3.6 km/s, 6.7 ps, 2.5%; branch 1 at q = (1/9, 0, 1/7), ×4, 27 cm⁻¹, 2.5 km/s, 7.6 ps, 2.3%; branch 3 at q = (0, 1/5, 0), ×2, 37 cm⁻¹, 4.5 km/s, 3.3 ps, 2.0%; branch 3 at q = (1/9, 1/5, 1/7), ×8, 59 cm⁻¹, 4.3 km/s, 1.1 ps, 1.8%; branch 3 at q = (0, 1/5, 1/7), ×4, 47 cm⁻¹, 4.0 km/s, 1.9 ps, 1.6%; branch 2 at q = (1/9, 1/5, 0), ×4, 32 cm⁻¹, 2.9 km/s, 3.2 ps, 1.4%. The modes nearest Γ also stand for the longer waves that the mesh misses, so their shares, and those of the lowest frequencies, depend on the mesh. The four-phonon rates are sampled at random, so the lifetime and share of a mode that is scattered mostly that way can be far off.", "It would be 128% higher without four-phonon scattering, the same with one isotope of each element, and the same by relaxation times, which treat every collision as resisting the flow. The rise without four-phonon scattering is more than those collisions' share suggests, partly since it rests on modes with little other scattering, which are sampled coarsely. Tunnelling between modes gives 42% of it, or 0.43 W/(m K), which is left out of the shares of the heat above. Our own correction for the longest sound waves, which phono3py's mesh samples poorly, gives 7% of the conductivity. In grains of 100 nm, whose walls scatter every phonon, it is 1.00 W/(m K), or 97% as much. That includes 0.43 W/(m K) of tunnelling, which was calculated again with the walls' scattering added to the modes' widths. Of the heat in those grains, tunnelling aside, half is carried below 69 cm⁻¹ and nine tenths below 152, and the lowest three branches carry 72%. With tunnelling, the conductivity within such a grain is 1.28 W/(m K) along a, 0.93 along b and 0.78 along c. Tunnelling isn't calculated again for the mean values without four-phonon scattering and with one isotope of each element, but is held at 0.43 W/(m K).", "By the fitted force constants, the lowest optical mode at Γ is 97 cm⁻¹, moving the atoms mostly along c, with 64% of its kinetic energy on O (60% on O1) and 36% on Mn; and the lowest mode of the waves that double the cell, at q = (0, 0, 1/2), is 69 cm⁻¹, moving the atoms mostly along b, with 51% of its kinetic energy on O (28% on O2 and 24% on O1) and 45% on Mn. A mode can be low because its atoms are heavy, so these shares needn't show which atom is held most loosely.", "At 600 K its phonons are strongly damped. Heat then also shifts their frequencies, which is left out, and can change the value by a third or more. The widths and the four-phonon share may be too high, and the conductivity too low, since the crystal has stiff bonds, with phonons up to 1041 cm⁻¹, and where such bonds swing, as in a molecular ion, this method can overstate four-phonon scattering.", "A separate calculation of its harmonic spectrum, by frozen waves, found no imaginary mode at its own wavevectors."]}, "run_times": {"this_property": ["Drawing of randomly displaced supercells: 1 s on 4 vCPUs (AMD EPYC).", "r²SCAN single point, 78 runs: from 5 s (60 atoms, 8 k-points) to 20 s (60 atoms, 20 k-points) on 16 vCPUs (AMD EPYC), summing to 13 min.", "r²SCAN single point, 44 runs: from 12 s (36 atoms, 2×2×2 k-mesh) to 23 s (48 atoms, 2×2×2 k-mesh) on 4 vCPUs (AMD EPYC), summing to 14 min.", "r²SCAN DFPT permittivity and Born charges with their ground state (12 atoms, 128 k-points, further k-points of its own for the field's response): 10 s on 16 vCPUs (AMD EPYC).", "phono3py and FourPhonon, phonon Boltzmann transport with three-phonon scattering and randomly sampled four-phonon processes, after a fit of force constants to given forces (12 atoms, 630 three-phonon q-points): 3.0 min on 16 vCPUs (AMD EPYC).", "Together these used 5.3 vCPU-hours."]}}